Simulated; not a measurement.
{"formula": "Cs3Rh2O4", "space_group": "Cmcm", "property": "electric field gradients and quadrupole couplings", "method": {"name": "r²SCAN", "program": "dft", "known_error": "In our tests on 74 crystals, none a known magnet or with a U, 83 quadrupole couplings lay typically 10% from the measured ones, but small ones can be far off, and in four salts with nearly degenerate d orbitals Fe's Mössbauer splittings were mostly 1.6 to 3 times too large."}, "notes": ["The gradients are for atoms at rest. Vzz is the tensor's principal value of largest size. A coupling is the size of eQVzz/h, for the isotope's tabulated quadrupole moment Q (Stone, IAEA, INDC(NDS)-0833, 2021). A site's number counts its element's sites in the structure's order.", "The gradients are those of the magnetic state, whose order, uneven filling of the orbitals or slight distortion can give a site a gradient or an asymmetry that the structure's symmetry forbids. Where it makes a site's atoms differ, the largest is given. An NQR line leaves out the hyperfine field of that order, which would split it.", "The remaining notes are on the crystal's structure and ground state.", "r²SCAN can choose the wrong magnetic order, or give one to a crystal that really has none."], "caution": "Some of these results are doubtful; see the notes after them.", "values": {"sites": {"Cs1": {"Vzz_1e21_V_per_m2": 13.9, "asymmetry": 0.83, "isotope": "133Cs", "quadrupole_coupling_size_MHz": 1.15, "highest_NQR_line_MHz": 0.228}, "Cs2": {"Vzz_1e21_V_per_m2": 7.47, "asymmetry": 0.48, "isotope": "133Cs", "quadrupole_coupling_size_MHz": 0.619, "highest_NQR_line_MHz": 0.13}, "Rh": {"Vzz_1e21_V_per_m2": -6.63, "asymmetry": 0.34}, "O1": {"Vzz_1e21_V_per_m2": 2.37, "asymmetry": 1.0, "isotope": "17O", "quadrupole_coupling_size_MHz": 1.47, "highest_NQR_line_MHz": 0.389}, "O2": {"Vzz_1e21_V_per_m2": -3.81, "asymmetry": 0.75, "Vzz_axis": "at 78° to its shortest bond (to Rh)", "isotope": "17O", "quadrupole_coupling_size_MHz": 2.36, "highest_NQR_line_MHz": 0.649}}}, "structure": {"cell": {"a": 6.565, "b": 10.421, "c": 11.266}, "sites": [["Cs", "4c", 0, 0.1211, 0.25], ["Cs", "8f", 0, 0.196, 0.5806], ["Rh", "8f", 0, 0.4581, 0.1287], ["O", "8e", 0.3027, 0, 0], ["O", "8g", 0.1989, 0.3996, 0.25]], "relaxed_in": "r²SCAN", "starting_structure": "a guess, made by putting other elements into another crystal's structure, and relaxing or resizing it with learned potentials"}, "ground_state": {"method": "r²SCAN", "program": "dft", "energy_above_hull_meV_per_atom": 5, "magnetic_order": "ferromagnetic", "kind_of_order_is_decided_in_this_method": false}, "notes_on_the_results": {"notes": ["By Löwdin's projections, O1's p orbital along the axis of Vzz holds 1.59 electrons, and the two across it 1.64 each on average; O2's p orbital along the axis of Vzz holds 1.67 electrons, and the two across it 1.59 each on average. These counts move charge from anions to cations, so they compare only between sites with like neighbours, and to about 0.03 electron. In our tests an imbalance of under 0.2 electron followed the gradient poorly.", "Where the asymmetry is near 1, Vzz's sign and axis say little.", "The remaining notes are on the crystal's structure and ground state.", "The magnetic order is undecided, since the lowest states are too close to rank with confidence.", "Without a U, the gap in r²SCAN of a compound with moments on an open d shell can be several times too narrow.", "The ground state leaves out spin–orbit coupling, which is strong on Rh, and can change or remove the moments, and with them the order and any gap."]}, "run_times": {"this_property": ["r²SCAN single point with electric field gradients (18 atoms, 108 k-points, spin-polarised): 18 s on 16 vCPUs (AMD EPYC).", "r²SCAN single point (18 atoms, 108 k-points, spin-polarised): 26 s on 16 vCPUs (AMD EPYC).", "Together these used 12 vCPU-minutes."]}}